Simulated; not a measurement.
{"series": "Gases splitting across Si–Si in hydrogenated amorphous silicon, with 10% H", "what_changes": "the gas", "about": "These values are gathered from the members' own records, and the series may have further members that aren't given here. A pair of members is compared in the methods that have both. The methods disagree on it if two put it in opposite orders, each by more than any stated margin, and it's otherwise too close to tell if one is within that margin. Signs are counted likewise. A percentage is null where the mean size is within the margin. Agreement between methods doesn't show that they're right.", "quantities": [{"quantity": "the lowest top over the free gas, in eV", "methods_and_checks": ["Plane-wave PAW DFT in VASP 6.6.1, at Γ, in periodic amorphous cells with no surface, which a learned potential quenched or annealed and DFT relaxed. The learned potential PET-MAD searched the bonds, and r²SCAN+rVV10 repeated a few. The other methods are single points at its structures. A molecule H–Y splits across a bond M–X, to give M–Y and X–H. It reacts, with no second one to help it, and energies have no zero-point term. A top is a path's highest saddle, and its barrier counts from the lowest minimum found before it, inside the film. A lowest value is among the few bonds that DFT repeated, and a typical one is a mean over about three near the potential's median. Energies over the free gas include the strain of making room in a cell of fixed volume, which a surface would spare, and which can outweigh the bonds' own energies in a dense film or for a large molecule. At a metal, Y usually ends among several cations, of which M is only one and needn't be the nearest, so a film's different bonds can give much the same products. In a silicate X may have no second Si, so that the reaction there cuts no bridge between two Si. These reactions missed our thin check against measurements: the lowest energies of reaction were about 1.1 eV (530%) too low, the measured ones lay between our lowest and typical ones, and one of three orders was wrong. In small molecules all four functionals put such tops about 0.2 eV (15%) under CCSD(T)'s, so their agreement doesn't bound the error. A typical value is also unsure by about 0.2 eV (11 to 27%), from the choice of bonds. In films with a metal, a harder search moved values by up to 0.4 eV (about half their size), and a large molecule's typical ones by far more."], "members": [{"member": "H₂", "r²SCAN+rVV10": 0.87, "r²SCAN": 0.94, "rev-vdW-DF2": 0.94, "PBE0-D3(BJ)": 0.88}, {"member": "NH₃", "r²SCAN": 0.48, "rev-vdW-DF2": 0.44}, {"member": "H₂O", "r²SCAN+rVV10": 0.61, "r²SCAN": 0.79, "rev-vdW-DF2": 0.71, "PBE0-D3(BJ)": 0.49}, {"member": "CH₃OH", "r²SCAN": 0.93, "PBE0-D3(BJ)": 0.45}, {"member": "HF", "r²SCAN": 0.37, "rev-vdW-DF2": 0.19, "PBE0-D3(BJ)": 0.39}, {"member": "H₂S", "r²SCAN": 0.79, "rev-vdW-DF2": 0.25, "PBE0-D3(BJ)": 0.21}, {"member": "HCl", "note": "Of the 6 bonds studied, the molecule falls apart with no barrier once it's put there at 1 and splits at another bond first at 1. The lowest start with no barrier lies about 1.0 eV over the free gas, in r²SCAN+rVV10. M and X stay bonded.", "rev-vdW-DF2": -0.09, "PBE0-D3(BJ)": -0.07}, {"member": "HBr", "note": "Of the 6 bonds studied, the molecule splits at another bond first at 2 and falls apart with no barrier once it's put there at 1. The lowest start with no barrier lies about 1.3 eV over the free gas, in r²SCAN+rVV10. M and X stay bonded.", "rev-vdW-DF2": -0.25}]}, {"quantity": "the barrier at the bond with the lowest top, in eV"}, {"quantity": "the lowest energy of reaction, in eV", "methods_and_checks": ["Plane-wave PAW DFT in VASP 6.6.1, at Γ, in periodic amorphous cells with no surface, which a learned potential quenched or annealed and DFT relaxed. The learned potential PET-MAD searched the bonds, and r²SCAN+rVV10 repeated a few. The other methods are single points at its structures. A molecule H–Y splits across a bond M–X, to give M–Y and X–H. It reacts, with no second one to help it, and energies have no zero-point term. A top is a path's highest saddle, and its barrier counts from the lowest minimum found before it, inside the film. A lowest value is among the few bonds that DFT repeated, and a typical one is a mean over about three near the potential's median. Energies over the free gas include the strain of making room in a cell of fixed volume, which a surface would spare, and which can outweigh the bonds' own energies in a dense film or for a large molecule. At a metal, Y usually ends among several cations, of which M is only one and needn't be the nearest, so a film's different bonds can give much the same products. In a silicate X may have no second Si, so that the reaction there cuts no bridge between two Si. These reactions missed our thin check against measurements: the lowest energies of reaction were about 1.1 eV (530%) too low, the measured ones lay between our lowest and typical ones, and one of three orders was wrong. In small molecules all four functionals put such tops about 0.2 eV (15%) under CCSD(T)'s, so their agreement doesn't bound the error. A typical value is also unsure by about 0.2 eV (11 to 27%), from the choice of bonds. In films with a metal, a harder search moved values by up to 0.4 eV (about half their size), and a large molecule's typical ones by far more."], "members": [{"member": "H₂", "r²SCAN+rVV10": -1.3, "r²SCAN": -1.23, "rev-vdW-DF2": -1.13, "PBE0-D3(BJ)": -1.42}, {"member": "NH₃", "rev-vdW-DF2": -0.53, "PBE0-D3(BJ)": -0.82}, {"member": "H₂O", "r²SCAN+rVV10": -1.88, "r²SCAN": -1.7, "rev-vdW-DF2": -1.67, "PBE0-D3(BJ)": -1.86}, {"member": "CH₃OH", "r²SCAN+rVV10": -1.33, "r²SCAN": -0.94, "rev-vdW-DF2": -1.17, "PBE0-D3(BJ)": -1.49}, {"member": "HF", "r²SCAN+rVV10": -2.29, "r²SCAN": -2.18, "rev-vdW-DF2": -2.05, "PBE0-D3(BJ)": -2.19}, {"member": "H₂S", "note": "A rearrangement of the film's own is taken out of it.", "r²SCAN+rVV10": -0.9, "r²SCAN": -0.59, "rev-vdW-DF2": -0.76, "PBE0-D3(BJ)": -1.07}, {"member": "HCl", "r²SCAN+rVV10": -1.74, "r²SCAN": -1.48, "rev-vdW-DF2": -1.64, "PBE0-D3(BJ)": -1.94}, {"member": "HBr", "r²SCAN+rVV10": -1.6, "r²SCAN": -1.28, "rev-vdW-DF2": -1.55, "PBE0-D3(BJ)": -1.94}]}, {"quantity": "a typical top over the free gas, in eV", "methods_and_checks": ["Plane-wave PAW DFT in VASP 6.6.1, at Γ, in periodic amorphous cells with no surface, which a learned potential quenched or annealed and DFT relaxed. The learned potential PET-MAD searched the bonds, and r²SCAN+rVV10 repeated a few. The other methods are single points at its structures. A molecule H–Y splits across a bond M–X, to give M–Y and X–H. It reacts, with no second one to help it, and energies have no zero-point term. A top is a path's highest saddle, and its barrier counts from the lowest minimum found before it, inside the film. A lowest value is among the few bonds that DFT repeated, and a typical one is a mean over about three near the potential's median. Energies over the free gas include the strain of making room in a cell of fixed volume, which a surface would spare, and which can outweigh the bonds' own energies in a dense film or for a large molecule. At a metal, Y usually ends among several cations, of which M is only one and needn't be the nearest, so a film's different bonds can give much the same products. In a silicate X may have no second Si, so that the reaction there cuts no bridge between two Si. These reactions missed our thin check against measurements: the lowest energies of reaction were about 1.1 eV (530%) too low, the measured ones lay between our lowest and typical ones, and one of three orders was wrong. In small molecules all four functionals put such tops about 0.2 eV (15%) under CCSD(T)'s, so their agreement doesn't bound the error. A typical value is also unsure by about 0.2 eV (11 to 27%), from the choice of bonds. In films with a metal, a harder search moved values by up to 0.4 eV (about half their size), and a large molecule's typical ones by far more."], "members": [{"member": "H₂", "note": "It's over 3 bonds.", "r²SCAN+rVV10": 2.04, "r²SCAN": 2.14, "rev-vdW-DF2": 1.91, "PBE0-D3(BJ)": 2.04}, {"member": "NH₃", "note": "It's over 3 bonds. The potential found a path of this reaction's own at only 6 of 24 random bonds. A doubt at one of them: The path's stretches weren't all joined by saddles' own descents, so it may have a further hump.", "r²SCAN+rVV10": 3.61, "r²SCAN": 3.88, "rev-vdW-DF2": 3.38, "PBE0-D3(BJ)": 3.46}, {"member": "H₂O", "note": "It's over 3 bonds. The potential found a path of this reaction's own at only 10 of 24 random bonds. A doubt at one of them: The path's stretches weren't all joined by saddles' own descents, so it may have a further hump. A doubt at one of them: The path's stretches weren't all joined by saddles' own descents, so it may have a further hump.", "r²SCAN+rVV10": 2.21, "r²SCAN": 2.43, "rev-vdW-DF2": 2.07, "PBE0-D3(BJ)": 2.23}, {"member": "CH₃OH", "note": "It's over 3 bonds. The potential found a path of this reaction's own at only 10 of 24 random bonds. M and X stay bonded at 1 of them. A doubt at one of them: The path's stretches weren't all joined by saddles' own descents, so it may have a further hump.", "r²SCAN+rVV10": 2.81, "r²SCAN": 3.22, "rev-vdW-DF2": 2.63, "PBE0-D3(BJ)": 2.73}, {"member": "HF", "note": "It's over 2 bonds. The potential found a path of this reaction's own at only 14 of 24 random bonds.", "r²SCAN+rVV10": 1.44, "r²SCAN": 1.6, "rev-vdW-DF2": 1.31, "PBE0-D3(BJ)": 1.63}, {"member": "H₂S", "note": "It's over 3 bonds. The potential found a path of this reaction's own at only 7 of 24 random bonds. M and X stay bonded at 1 of them.", "r²SCAN+rVV10": 2.04, "r²SCAN": 2.38, "rev-vdW-DF2": 1.79, "PBE0-D3(BJ)": 1.74}, {"member": "HCl", "note": "It's over 2 bonds. The potential found a path of this reaction's own at only 7 of 24 random bonds. Of the 3 typical bonds studied, the molecule splits at another bond first at 1. M and X stay bonded at 1 of them.", "r²SCAN+rVV10": 0.8, "r²SCAN": 1.1, "rev-vdW-DF2": 0.64, "PBE0-D3(BJ)": 0.7}, {"member": "HBr", "note": "Of the 3 typical bonds studied, the molecule splits at another bond first at 2."}], "agreement": {"margin": 0.1, "all methods": {"on_each_member's_sign": {"agree": 7, "disagree": 0}, "on_each_pair's_order": {"agree": 19, "disagree": 1, "too_close_to_tell": 1}}, "r²SCAN against r²SCAN+rVV10": {"on_each_member's_sign": {"agree": 7, "disagree": 0}, "on_each_pair's_order": {"agree": 19, "disagree": 0, "too_close_to_tell": 2}, "mean_difference": 0.257, "mean_absolute_difference_as_percent_of_the_mean_size": 12.0, "mean_absolute_difference_in_changes_between_members_as_percent_of_their_mean_size": 12.1}, "rev-vdW-DF2 against r²SCAN+rVV10": {"on_each_member's_sign": {"agree": 7, "disagree": 0}, "on_each_pair's_order": {"agree": 20, "disagree": 0, "too_close_to_tell": 1}, "mean_difference": -0.174, "mean_absolute_difference_as_percent_of_the_mean_size": 8.2, "mean_absolute_difference_in_changes_between_members_as_percent_of_their_mean_size": 5.3}, "PBE0-D3(BJ) against r²SCAN+rVV10": {"on_each_member's_sign": {"agree": 7, "disagree": 0}, "on_each_pair's_order": {"agree": 20, "disagree": 0, "too_close_to_tell": 1}, "mean_absolute_difference_as_percent_of_the_mean_size": 5.6, "mean_absolute_difference_in_changes_between_members_as_percent_of_their_mean_size": 16.8}}}, {"quantity": "a typical barrier, in eV", "methods_and_checks": ["Plane-wave PAW DFT in VASP 6.6.1, at Γ, in periodic amorphous cells with no surface, which a learned potential quenched or annealed and DFT relaxed. The learned potential PET-MAD searched the bonds, and r²SCAN+rVV10 repeated a few. The other methods are single points at its structures. A molecule H–Y splits across a bond M–X, to give M–Y and X–H. It reacts, with no second one to help it, and energies have no zero-point term. A top is a path's highest saddle, and its barrier counts from the lowest minimum found before it, inside the film. A lowest value is among the few bonds that DFT repeated, and a typical one is a mean over about three near the potential's median. Energies over the free gas include the strain of making room in a cell of fixed volume, which a surface would spare, and which can outweigh the bonds' own energies in a dense film or for a large molecule. At a metal, Y usually ends among several cations, of which M is only one and needn't be the nearest, so a film's different bonds can give much the same products. In a silicate X may have no second Si, so that the reaction there cuts no bridge between two Si. These reactions missed our thin check against measurements: the lowest energies of reaction were about 1.1 eV (530%) too low, the measured ones lay between our lowest and typical ones, and one of three orders was wrong. In small molecules all four functionals put such tops about 0.2 eV (15%) under CCSD(T)'s, so their agreement doesn't bound the error. A typical value is also unsure by about 0.2 eV (11 to 27%), from the choice of bonds. In films with a metal, a harder search moved values by up to 0.4 eV (about half their size), and a large molecule's typical ones by far more."], "members": [{"member": "H₂", "note": "It's over 3 bonds.", "r²SCAN+rVV10": 1.86, "r²SCAN": 1.87, "rev-vdW-DF2": 1.74, "PBE0-D3(BJ)": 1.97}, {"member": "NH₃", "note": "It's over 3 bonds. The potential found a path of this reaction's own at only 6 of 24 random bonds. A doubt at one of them: The path's stretches weren't all joined by saddles' own descents, so it may have a further hump.", "r²SCAN+rVV10": 2.57, "r²SCAN": 2.58, "rev-vdW-DF2": 2.39, "PBE0-D3(BJ)": 2.59}, {"member": "H₂O", "note": "It's over 3 bonds. The potential found a path of this reaction's own at only 10 of 24 random bonds. A doubt at one of them: The path's stretches weren't all joined by saddles' own descents, so it may have a further hump. A doubt at one of them: The path's stretches weren't all joined by saddles' own descents, so it may have a further hump.", "r²SCAN+rVV10": 1.02, "r²SCAN": 1.02, "rev-vdW-DF2": 0.94, "PBE0-D3(BJ)": 1.13}, {"member": "CH₃OH", "note": "It's over 3 bonds. The potential found a path of this reaction's own at only 10 of 24 random bonds. M and X stay bonded at 1 of them. A doubt at one of them: The path's stretches weren't all joined by saddles' own descents, so it may have a further hump.", "r²SCAN+rVV10": 2.8, "r²SCAN": 2.81, "rev-vdW-DF2": 2.62, "PBE0-D3(BJ)": 2.9}, {"member": "HF", "note": "It's over 2 bonds. The potential found a path of this reaction's own at only 14 of 24 random bonds.", "r²SCAN+rVV10": 0.68, "r²SCAN": 0.68, "rev-vdW-DF2": 0.53, "PBE0-D3(BJ)": 0.81}, {"member": "H₂S", "note": "It's over 3 bonds. The potential found a path of this reaction's own at only 7 of 24 random bonds. M and X stay bonded at 1 of them.", "r²SCAN+rVV10": 1.07, "r²SCAN": 1.06, "rev-vdW-DF2": 1.0, "PBE0-D3(BJ)": 1.11}, {"member": "HCl", "note": "It's over 2 bonds. The potential found a path of this reaction's own at only 7 of 24 random bonds. Of the 3 typical bonds studied, the molecule splits at another bond first at 1. M and X stay bonded at 1 of them.", "r²SCAN+rVV10": 0.55, "r²SCAN": 0.56, "rev-vdW-DF2": 0.46, "PBE0-D3(BJ)": 0.58}, {"member": "HBr", "note": "Of the 3 typical bonds studied, the molecule splits at another bond first at 2."}], "agreement": {"margin": 0.1, "all methods": {"on_each_member's_sign": {"agree": 7, "disagree": 0}, "on_each_pair's_order": {"agree": 19, "disagree": 0, "too_close_to_tell": 2}}, "r²SCAN against r²SCAN+rVV10": {"on_each_member's_sign": {"agree": 7, "disagree": 0}, "on_each_pair's_order": {"agree": 20, "disagree": 0, "too_close_to_tell": 1}, "mean_difference": 0.00429, "mean_absolute_difference_as_percent_of_the_mean_size": 0.5, "mean_absolute_difference_in_changes_between_members_as_percent_of_their_mean_size": 0.8}, "rev-vdW-DF2 against r²SCAN+rVV10": {"on_each_member's_sign": {"agree": 7, "disagree": 0}, "on_each_pair's_order": {"agree": 19, "disagree": 0, "too_close_to_tell": 2}, "mean_difference": -0.124, "mean_absolute_difference_as_percent_of_the_mean_size": 8.2, "mean_absolute_difference_in_changes_between_members_as_percent_of_their_mean_size": 5.2}, "PBE0-D3(BJ) against r²SCAN+rVV10": {"on_each_member's_sign": {"agree": 7, "disagree": 0}, "on_each_pair's_order": {"agree": 20, "disagree": 0, "too_close_to_tell": 1}, "mean_difference": 0.0771, "mean_absolute_difference_as_percent_of_the_mean_size": 5.1, "mean_absolute_difference_in_changes_between_members_as_percent_of_their_mean_size": 4.9}}}, {"quantity": "a typical energy of reaction, in eV", "methods_and_checks": ["Plane-wave PAW DFT in VASP 6.6.1, at Γ, in periodic amorphous cells with no surface, which a learned potential quenched or annealed and DFT relaxed. The learned potential PET-MAD searched the bonds, and r²SCAN+rVV10 repeated a few. The other methods are single points at its structures. A molecule H–Y splits across a bond M–X, to give M–Y and X–H. It reacts, with no second one to help it, and energies have no zero-point term. A top is a path's highest saddle, and its barrier counts from the lowest minimum found before it, inside the film. A lowest value is among the few bonds that DFT repeated, and a typical one is a mean over about three near the potential's median. Energies over the free gas include the strain of making room in a cell of fixed volume, which a surface would spare, and which can outweigh the bonds' own energies in a dense film or for a large molecule. At a metal, Y usually ends among several cations, of which M is only one and needn't be the nearest, so a film's different bonds can give much the same products. In a silicate X may have no second Si, so that the reaction there cuts no bridge between two Si. These reactions missed our thin check against measurements: the lowest energies of reaction were about 1.1 eV (530%) too low, the measured ones lay between our lowest and typical ones, and one of three orders was wrong. In small molecules all four functionals put such tops about 0.2 eV (15%) under CCSD(T)'s, so their agreement doesn't bound the error. A typical value is also unsure by about 0.2 eV (11 to 27%), from the choice of bonds. In films with a metal, a harder search moved values by up to 0.4 eV (about half their size), and a large molecule's typical ones by far more."], "members": [{"member": "H₂", "note": "It's over 3 bonds.", "r²SCAN+rVV10": 0.88, "r²SCAN": 0.96, "rev-vdW-DF2": 0.88, "PBE0-D3(BJ)": 0.76}, {"member": "NH₃", "note": "It's over 3 bonds. The potential found a path of this reaction's own at only 6 of 24 random bonds. ", "r²SCAN+rVV10": 1.46, "r²SCAN": 1.71, "rev-vdW-DF2": 1.4, "PBE0-D3(BJ)": 1.34}, {"member": "H₂O", "note": "It's over 3 bonds. The potential found a path of this reaction's own at only 10 of 24 random bonds.", "r²SCAN+rVV10": 0.72, "r²SCAN": 0.92, "rev-vdW-DF2": 0.72, "PBE0-D3(BJ)": 0.76}, {"member": "CH₃OH", "note": "It's over 3 bonds. The potential found a path of this reaction's own at only 10 of 24 random bonds. M and X stay bonded at 1 of them. ", "r²SCAN+rVV10": 1.59, "r²SCAN": 1.98, "rev-vdW-DF2": 1.54, "PBE0-D3(BJ)": 1.43}, {"member": "HF", "note": "It's over 2 bonds. The potential found a path of this reaction's own at only 14 of 24 random bonds.", "r²SCAN": -0.03, "rev-vdW-DF2": -0.15, "PBE0-D3(BJ)": -0.03}, {"member": "H₂S", "note": "It's over 3 bonds. The potential found a path of this reaction's own at only 7 of 24 random bonds. M and X stay bonded at 1 of them.", "r²SCAN+rVV10": 0.95, "r²SCAN": 1.28, "rev-vdW-DF2": 0.76, "PBE0-D3(BJ)": 0.61}, {"member": "HCl", "note": "It's over 3 bonds. The potential found a path of this reaction's own at only 7 of 24 random bonds. M and X stay bonded at 1 of them.", "r²SCAN": 0.69, "rev-vdW-DF2": 0.31, "PBE0-D3(BJ)": 0.2}, {"member": "HBr", "note": "It's over 3 bonds. The potential found a path of this reaction's own at only 6 of 24 random bonds. M and X stay bonded at 2 of them.", "r²SCAN+rVV10": 1.65, "r²SCAN": 1.98, "rev-vdW-DF2": 1.36, "PBE0-D3(BJ)": 1.28}]}]}